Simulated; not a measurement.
{"formula": "AlP", "space_group": "F-43m", "property": "the optical frequencies, with the atoms that move in each", "method": {"name": "lattice dynamics at Γ, starting from the crystal as relaxed in revPBE+D3", "program": "our DFT code", "run_in": "revPBE+D3", "as_run": ["Our DFT code calculated the vibrations at Γ by perturbation theory in revPBE+D3, for the relaxed crystal."], "in_general": "The harmonic frequencies at the zone centre of the primitive cell are calculated in the ground state's own method and magnetic order, for a metal or an insulator. They leave out the longitudinal shift, anharmonicity and the rest of the zone, so they can't show that a crystal is stable. Against 15 or more crystals' measurements, r²SCAN's and HSE06's highest frequency was typically 2 or 3% off, more if soft. Our DFT code gives the force constants, or VASP the forces on displaced atoms, from which our own scripts take them. The scripts impose the crystal's symmetry and the acoustic sum rule, and find the modes."}, "notes": ["Our DFT code calculated the vibrations at Γ by perturbation theory in revPBE+D3, for the relaxed crystal."], "values": {"lowest_optical_vibration_at_Γ_in_cm⁻¹": 453, "highest_vibration_at_Γ_without_the_longitudinal_shift_in_cm⁻¹": 453}, "structure": {"cell": {"a": 5.423}, "sites": [["Al", "4a", 0, 0, 0], ["P", "4c", 0.25, 0.25, 0.25]], "relaxed_in": "revPBE+D3", "starting_structure": "a measured one from the Crystallography Open Database"}, "notes_on_the_results": {"notes": ["Optical vibrations at Γ in cm⁻¹: 453 (×3). Its kinetic energy is 53% Al and 47% P. In a polar crystal these are the transverse frequencies.", "Each element's frequency in cm⁻¹, if one of its atoms moved in every primitive cell, all in step, with the other atoms held, as a root mean square over sites and directions: Al 331 and P 309. That leaves out the forces between an atom and its own copies, the nearest 3.8 Å away, so an atom that moved alone could be far faster. The root mean square of all the frequencies at Γ, with the three acoustic ones as zero, is 320 cm⁻¹."]}, "run_times": {"this_calculation": ["Our DFT code, revPBE+D3 DFPT Γ-point phonons with their ground state (2 atoms, 6×6×6 k-mesh): 4 s on 4 vCPUs (Intel Xeon)."]}}